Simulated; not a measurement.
{"formula": "Ba3In4O9", "space_group": "R32", "property": "vacancy", "of": {"defect": "In vacancy", "charge": 0}, "method": {"name": "r²SCAN supercell, relaxed in a fixed cell", "program": "dft", "known_error": "In 25 pure metals the vacancy's energy was 0.3 eV from the measured one on average and up to 1.1 eV off, and five vacancies other than O's in compounds with a gap were 0.2 to 1.1 eV too low; no alloy or metallic compound was checked, and of magnetic compounds only two oxides, whose O vacancies were 0.3 and 0.9 eV too high."}, "notes": ["Those differ slightly, which adds to the error of any difference between the runs, and can by itself fail a check.", "Only the neutral defect was calculated, though in a crystal with a gap a charged one may cost less.", "An element's sites are numbered in the order in which the structure lists them.", "The remaining notes are on the crystal's structure and ground state.", "The gap of an oxide of Zn, Cd, In or tetravalent Sn in r²SCAN is often half the real one."], "values": {"formation_energy_with_its_atom_put_in_its_element_eV": null, "element_as": null, "change_of_net_moment_muB": null}, "structure": {"cell": {"a": 5.91, "c": 24.476}, "sites": [["Ba", "3a", 0, 0, 0], ["Ba", "6c", 0, 0, 0.4196], ["In", "6c", 0, 0, 0.1593], ["In", "6c", 0, 0, 0.2822], ["O", "9d", 0.4595, 0, 0], ["O", "18f", 0.0129, 0.5396, 0.4434]], "relaxed_in": "r²SCAN", "starting_structure": "a calculated one, made by putting other elements into a structure from the Materials Project or the Crystallography Open Database and relaxing it with the learned potential PET-OMat"}, "ground_state": {"method": "r²SCAN", "program": "dft", "energy_above_hull_meV_per_atom": 18, "magnetic_order": "none"}, "notes_on_the_results": {"notes": ["Its energy isn't settled. The crystal itself has a lower form, into which the defect lets it relax. With the atom put back, the supercell of 64 atoms relaxes to 5 meV per atom under the crystal, or 0.34 eV in all. There O has moved furthest, by 0.50 Å, and to within 0.1 Å the space group is R3. In a supercell of 64 atoms that repeats every 10.6 Å, the calculation gave 6.82 eV for the vacancy on In1, against tetragonal In (space group I4/mmm). The vacancy is set against the supercell relaxed without it, which lies 0.34 eV under the undistorted crystal. The cell's net moment changed by 1.00 μB. A lone vacancy's energy in this crystal may be very different, so nothing here counts as a value. A learned potential (PET-OMat) gave DFT its first guess. 11 further starting structures for DFT had a new bond between two of the vacancy's anions, or one anion moved into the empty site. Those gave no clearly lower form."]}, "run_times": {"this_property": ["The learned potential PET-OMat, relaxations of a supercell with a vacancy (63 atoms, 2 defect positions): 68 s on 16 vCPUs (Intel Xeon).", "r²SCAN relaxation in a fixed cell, 7 runs (63 atoms, 9 k-points): from 56 s (8 steps) to 2.4 min (10 steps) on 4 vCPUs, summing to 10 min.", "r²SCAN relaxation in a fixed cell, 3 runs (63 atoms, 9 k-points, spin-polarised): from 5 s (6 steps) to 7 s (8 steps) on one H100 GPU, summing to 18 s.", "r²SCAN relaxation in a fixed cell, 3 runs (9 k-points, 7 steps): from 39 s to 53 s (both of those: 63 atoms, spin-polarised) on 16 vCPUs, summing to 2.2 min.", "r²SCAN single point, 5 runs (63 atoms, 9 k-points, spin-polarised): 32 to 65 s each on 16 vCPUs, summing to 3.4 min.", "r²SCAN single point, 13 runs: from 7 s (16 atoms, 36 k-points) to 3.5 min (63 atoms, 9 k-points, spin-polarised) on 4 vCPUs, summing to 21 min.", "r²SCAN single point, 6 runs: from 4 s (63 atoms, 9 k-points, spin-polarised) to 6 s (63 atoms, 3×3×3 k-mesh, spin-polarised) on one H100 GPU, summing to 27 s.", "r²SCAN single point (63 atoms, 9 k-points, spin-polarised): 14 min on 4 vCPUs (Intel Xeon Platinum 8488C).", "r²SCAN single point (63 atoms, 9 k-points, spin-polarised): 10 s on one H100 GPU.", "r²SCAN relaxation in a fixed cell, 22 runs (63 atoms, 9 k-points): from 51 s (11 steps) to 2.8 min (spin-polarised, 18 steps) on 16 vCPUs, summing to 29 min.", "r²SCAN single point, 22 runs (63 atoms, 9 k-points, spin-polarised): 30 to 45 s each on 16 vCPUs, summing to 14 min.", "Together these used 16 vCPU-hours and 55 s of an H100.", "Its runs, timed or not, include those on the perfect crystal, but not any shared ones behind its element's energy."]}}